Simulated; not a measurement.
{"formula": "CaWO4", "space_group": "I4_1/a", "property": "the electronic and static permittivities, Born charges and optical vibrations at Γ", "method": {"name": "the dielectric response, starting from the crystal as relaxed in RPBE", "program": "our DFT code", "run_in": "RPBE", "as_run": ["Our DFT code calculated the response to a field and the vibrations at Γ by perturbation theory in RPBE, for the relaxed crystal."], "by_quantity": ["birefringence: RPBE, of the electrons alone, at long wavelengths; in size", "refractive index: RPBE, of the electrons alone, at long wavelengths"], "in_general": "Perturbation theory gives the electronic permittivity and, except in most magnets, the Born charges. Where it can't take the ground state's functional, another stands in. Harmonic vibrations give the ions' part. Against measurements, r²SCAN's electronic permittivity was typically 5% off (HSE06's 2%), at worst 31% high or 66% low, and the top frequency 3%. Across 120 crystals, r²SCAN's static permittivity was typically 4% off below 20, and 21% above. Our DFT code gives the electrons' response and force constants. A repeat uses VASP. Our own scripts take slopes where runs give only forces or Berry phases, impose symmetry and sum rules, find the modes, and apply Gonze and Lee's formulas."}, "notes": ["Our DFT code calculated the response to a field and the vibrations at Γ by perturbation theory in RPBE, for the relaxed crystal."], "values": {"electronic_permittivity": 3.56, "static_permittivity": 12.8, "refractive_index": 1.887, "birefringence": 0.01, "lowest_optical_vibration_at_Γ_in_cm⁻¹": 84, "highest_vibration_at_Γ_without_the_longitudinal_shift_in_cm⁻¹": 883, "highest_vibration_at_Γ_with_the_longitudinal_shift_in_cm⁻¹": 883}, "structure": {"origin_choice": 2, "cell": {"a": 5.387, "c": 11.783}, "sites": [["Ca", "4a", 0, 0.25, 0.125], ["W", "4b", 0, 0.25, 0.625], ["O", "16f", 0.1425, 0.0077, 0.7085]], "relaxed_in": "RPBE", "starting_structure": "a measured one from the Crystallography Open Database"}, "notes_on_the_results": {"notes": ["Electronic permittivity ε∞, with the ions held: 3.55 in the plane of a and b and 3.58 along c, with a mean of 3.56. Well below the gap and above the vibrations, the mean gives a refractive index of 1.887, and the birefringence is 0.010, with the higher index for a field along c.", "Born charges in e, as means over directions: Ca +2.89, W +4.18, O −1.77 (principal values −3.14, −1.15 and −1.02).", "Static permittivity, with the ions free and the cell held: 13.4 in the plane of a and b and 11.7 along c, with a mean of 12.8. Of the 9.25 that the ions add to the mean, 4.40 comes from the vibration at 156 cm⁻¹ (kinetic energy 60% Ca and 37% O), 1.48 from that at 137 cm⁻¹ (82% Ca and 15% W) and 0.96 from that at 132 cm⁻¹ (66% O and 26% Ca). The polar vibrations' mean frequency, weighted by what each adds and taken over inverse squares, is 165 cm⁻¹.", "Optical vibrations at Γ, without the longitudinal shift, run from 84 to 883 cm⁻¹, and number 33. The lowest one's kinetic energy is 85% W and 15% O, and the highest one's 100% O. With the field that a long polar wave brings, the polar vibrations reach 858 cm⁻¹ at most, so the highest frequency is still the 883 of one that isn't polar."]}, "run_times": {"this_calculation": ["Our DFT code, RPBE DFPT Γ-point phonons, permittivity and Born charges with their ground state (12 atoms, 75 k-points): 40 s on 16 vCPUs (Intel Xeon)."]}}